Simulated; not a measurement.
{"step": "CH2CH* + O* → C2H2* + OH*", "face": "Rh(211)", "about": "Part of a network of reactions for the thermal atomic layer deposition of Rh on itself. The slab was cut from the crystal at rev-vdW-DF2's lattice (a = 3.811 Å), and is 8.4 Å thick, with its lowest 50% of atoms held. It has (111) terraces three atoms wide, between (100) steps. In rev-vdW-DF2's tests of this slab with Cl, CO and an adatom, a finer k-mesh than the energies' moved an energy of adsorption by up to 0.02 eV (1.3%), a wider cell (where the site was the same) by 0.006 eV (0.4%), and more held layers by 0.03 eV (1.7%), where the percentages are of those energies' mean size. The clean slab has no moment in rev-vdW-DF2, but r²SCAN+rVV10 has a magnetic state that is 2 meV an atom lower, which isn't used.", "method": "Plane-wave PAW DFT in our DFT code. rev-vdW-DF2 made the structures and vibrations, from starts that learned potentials proposed, and r²SCAN+rVV10, optB88-vdW and RPBE are single points on those structures. optB88-vdW is close kin to rev-vdW-DF2, so their agreement shows little, and RPBE has no dispersion, so it binds large fragments too weakly. A star marks what is adsorbed. Each fragment is alone in its cell on a clean face, where a film that grows is crowded and rough. Energies are electronic, with no zero-point energy unless they say so. The slab is Rh72, with its lowest 36 atoms held, in a cell of 1.07 nm² by 25 Å, with a dipole correction. Its k-mesh is 2×2 shifted for structures and 3×3 for energies, which are extrapolated from a Gaussian smearing of 0.2 eV. Each energy had a search for lower electronic states. rev-vdW-DF2's also tested for a magnet, and the other methods have spin only where it found one. Wavenumbers are with the slab held still, so by the reduced mass the stretch of a bond to one of its atoms is too low, by up to about half where that atom is much the lighter. Reactants and products are each at their lowest found, and apart, from runs that aren't among those timed here. Atoms count as bonded within 1.22 times the sum of their covalent radii plus 0.1 Å, and hollows of different stacking aren't told apart.", "search": "The learned potential PET-MAD began 18 scans and 40 guesses with the bonds half made, and refined the lowest, which it also tried at 24 other places. Another learned potential climbed from 32 copies of the lowest tops. DFT tried 4 of the lowest paths, and a lower one may exist. Moves between sites and conformers are taken to be faster than the step. One calculator jumped between all these structures, which is the likely cause of any warning on its trajectory's energy.", "known_errors": ["Against 15 barriers of small molecules on Ru, Rh, Ir and NiAl, derived from measurements (three are those of functionals that match molecular beams, one of them RPBE), the mean absolute error was 0.41 eV (46% of the mean size) in rev-vdW-DF2, 0.50 (55%) in r²SCAN+rVV10, 0.35 (39%) in optB88-vdW and 0.16 (18%) in RPBE. On average rev-vdW-DF2 put the 7 from the gas 0.56 eV (77%) too low, the 5 splittings on the surface 0.29 eV (31%) too low and the 3 recombinations 0.28 eV (22%) too high. In rev-vdW-DF2, 29 differences between them of over 0.2 eV (0.87 on average) were 58% off, and 86% had the right sign. So rev-vdW-DF2 missed our pass mark (0.2 eV and 25%, with differences under 50% off and 85% right in sign). RPBE met it. Trends between faces are barely tested. No measured case had a halogen, a precursor or a large ligand, or was on Mo or a silicide.", "A random 162 steps were searched again on PET-MAD alone, about three times as hard and from another seed. In rev-vdW-DF2 its top was over 0.1 eV lower (about 14% of a typical barrier) in 24, and that much higher in 11. Only 10 of the lower ones were converged saddles that lead to the products, and those were at most 0.5 eV lower.", "As a test of the program alone, VASP made r²SCAN+rVV10 single points on the same structures for 1099 steps of smaller fragments without spin. Its barriers differed from our DFT code's by a mean 0.004 eV (0.6% of their mean size), and by at most 0.03."], "outcome": "The top is a saddle that was converged on DFT's forces, with a negative curvature along its mode. DFT relaxations from its two sides gave the structures before and after it. Those could stop at 0.05 eV/Å, so either may be a shelf and no true minimum.", "top_above_the_reactants_eV": {"rev-vdW-DF2": 1.13, "r²SCAN+rVV10": 1.14, "optB88-vdW": 1.23, "RPBE": 1.55, "range": "0.42 eV, 33% of their mean size (0.10 eV without RPBE)"}, "reaction_energy_eV": {"rev-vdW-DF2": -0.6, "r²SCAN+rVV10": -0.78, "optB88-vdW": -0.49, "RPBE": -0.25, "range": "0.53 eV, 100% of their mean size (0.29 eV without RPBE)", "signs": "agree"}, "rates": {"about": "By transition-state theory, at kT/h over the highest in free energy of the top and the two sides, with no tunnelling, diffusion or count of equivalent paths. Where two fragments meet, a constant is per site, and is to be multiplied by both coverages. The adsorbate's atoms vibrate harmonically on a rigid slab, with imaginary modes and those under 50 cm⁻¹ raised to that, which understates the entropy of what is loosely bound.", "°C": [200, 300, 400], "forward": {"rev-vdW-DF2_zero_point_change_to_the_top_eV": -0.17, "rev-vdW-DF2_prefactor_over_the_top_at_300_°C_per_s": "1.9e+12", "log10_rate_constant_per_s": {"rev-vdW-DF2": [2.1, 3.9, 5.2], "r²SCAN+rVV10": [1.9, 3.8, 5.1], "optB88-vdW": [1.0, 3.0, 4.4], "RPBE": [-2.4, 0.2, 2.0], "range": [4.5, 3.7, 3.2], "range_without_RPBE": [1.1, 0.9, 0.8]}}, "backward": {"rev-vdW-DF2_zero_point_change_to_the_top_eV": -0.16, "rev-vdW-DF2_prefactor_over_the_top_at_300_°C_per_s": "3.9e+12", "log10_rate_constant_per_s": {"rev-vdW-DF2": [-4.2, -1.3, 0.8], "r²SCAN+rVV10": [-6.2, -2.9, -0.6], "optB88-vdW": [-4.1, -1.1, 0.9], "RPBE": [-4.9, -1.8, 0.3], "range": [2.1, 1.8, 1.5], "range_without_RPBE": [2.1, 1.8, 1.5]}}}, "in_rev-vdW-DF2": {"apart": {"CH2CH*": "C to 2 Rh; C to 1 Rh", "O*": "O to 2 Rh", "C2H2*": "C to 2 Rh (×2)", "OH*": "O to 2 Rh"}, "along_the_path": {"before": {"eV_against_the_top_on_the_structures_mesh": -0.77, "parting_C3–H5_Å": 1.1, "forming_H5–O6_Å": 2.61, "bonded": "C to 2 Rh; C to 1 Rh; O to 2 Rh"}, "top": {"eV_against_the_top_on_the_structures_mesh": 0.0, "parting_C3–H5_Å": 1.36, "forming_H5–O6_Å": 1.28, "bonded": "C to 2 Rh; C to 1 Rh; O to 2 Rh"}, "after": {"eV_against_the_top_on_the_structures_mesh": -1.16, "parting_C3–H5_Å": 3.15, "forming_H5–O6_Å": 0.98, "bonded": "C to 2 Rh (×2); O to 2 Rh"}}, "at_the_top": {"bonds_to_the_slab_Å": {"C1–Rh(s)": [2.05, 2.1], "C3–Rh(s)": [2.05], "O6–Rh(s)": [1.95, 2.0]}, "own_bonds_Å": {"C1–H2": 1.1, "C1–C3": 1.42, "C3–H4": 1.1, "C3–H5": 1.36}, "bader_charge_e": -0.82, "bader_charges_e": {"C1": -0.23, "H2": 0.07, "C3": -0.27, "H4": 0.06, "H5": 0.36, "O6": -0.82}, "work_function_eV": {"clean": 5.15, "with_it": 5.09}, "d_band_centre_of_the_bonded_atoms_when_clean_eV": -1.76, "largest_move_of_a_slab_atom_Å": 0.13, "wavenumbers_cm-1": "1551i 181 227 312 358 372 469 532 572 679 728 901 1029 1114 1157 1255 2922 2946", "structure_Å": "C1 0.00 0.00 0.55; H2 0.25 -0.87 1.18; C3 -0.75 1.11 1.02; H4 -0.58 1.56 2.00; H5 -1.96 0.49 1.15; O6 -2.85 -0.43 1.22; Rh(s) -0.86 -0.27 -1.34; Rh(s) 1.56 0.60 -0.64; Rh(s) -0.60 2.35 -0.60; Rh(s) -4.40 -0.19 0.07; Rh(s) -2.29 -1.98 0.09"}}, "run_times": ["a search for a fragment's poses with the learned potential PET-MAD (77 atoms): 124 s on 16 vCPUs (AMD EPYC).", "a search for a step's saddles with the learned potential PET-MAD (78 atoms): 451 s on 16 vCPUs (AMD EPYC).", "rev-vdW-DF2 search for a saddle and its ends in our DFT code, with the learned potential PET-MAD choosing the steps, 2 runs (78 atoms): 896 to 2,001 s each on 16 vCPUs (Intel Xeon).", "rev-vdW-DF2 relaxation of a slab in our DFT code (72 atoms): 34 s on 16 vCPUs (AMD EPYC).", "rev-vdW-DF2 single point on a slab in our DFT code, with a search for lower electronic states, 3 runs (72 to 78 atoms): 25 to 363 s each on 16 vCPUs (AMD EPYC).", "r²SCAN+rVV10 single point on a slab in our DFT code, with a search for lower electronic states, 2 runs (72 to 78 atoms): 122 to 259 s each on 16 vCPUs (AMD EPYC, Intel Xeon).", "optB88-vdW single point on a slab in our DFT code, with a search for lower electronic states, 2 runs (72 to 78 atoms): 38 to 204 s each on 16 vCPUs (AMD EPYC, Intel Xeon).", "RPBE single point on a slab in our DFT code, with a search for lower electronic states, 2 runs (72 to 78 atoms): 29 to 40 s each on 16 vCPUs (AMD EPYC).", "searches for saddles and their ends with a learned potential, and not DFT (78 atoms): 17 s on one shared H100.", "rev-vdW-DF2 force constants of an adsorbate by finite differences in our DFT code (78 atoms): 545 s on 16 vCPUs (AMD EPYC)."]}